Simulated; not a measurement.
{"material": "A free film of cubic P-43m (the rhombohedral R3m phase before any strain) ZrO2 with (111) faces, 5 layers of cations thick, at its crystal's own lattice, with 4 × (H2O taken up) on each face of the cell", "series": ["A free film of ZrO2 with faces that come from the fluorite cube's {111}, 5 layers of cations thick, at its crystal's own lattice, with 4 × (H2O taken up) on each face of the cell. What changes is the phase and its face.", "A free film of cubic P-43m (the rhombohedral R3m phase before any strain) ZrO2 with (111) faces, 5 layers of cations thick, at its crystal's own lattice, with both faces ended alike. What changes is the ending.", "A free film of a compound in the phase cubic P-43m (the rhombohedral R3m phase before any strain) with (111) faces, 5 layers of cations thick, at its crystal's own lattice, with 4 × (H2O taken up) on each face of the cell. What changes is the compound.", "A free film of cubic P-43m (the rhombohedral R3m phase before any strain) ZrO2 with (111) faces, 5 layers of cations thick, at its crystal's own lattice, with n × (H2O taken up) on each face of the cell. What changes is the number n."], "method": "Plane-wave PAW DFT in VASP 6.6.1, with static nuclei and a 600 eV cutoff, on a neutral periodic film of Zr20O48H16 with 14 Å of vacuum and a dipole correction. It was cut from the crystal's r²SCAN+rVV10 structure (indexed on a cell of 5.104, 5.104 and 5.104 Å at 90.0°, 90.0° and 90.0°), with a face of 7.218 × 7.218 Å at 60.0°. Energies are on a 1×2 k-mesh that is shifted off Γ. Levels are on a 2×2 one with Γ, which can miss a band's edge, and so are HSE06's energies, as differences from r²SCAN+rVV10's. One-shot HSE06 is HSE06's energy and levels on r²SCAN+rVV10's orbitals, without self-consistency. There is no vibrational energy, substrate or electrode. The learned potential PET-MAD, with an electrostatic term of ours, relaxed 1949 arrangements of a face on 1 cut of the crystal, with the inside held, and then 88 whole films. It also relaxed 2 starts made from the forms that like films take at another thickness or strain, in a smaller cell or in a like compound. With steps from PET-MAD, r²SCAN+rVV10 relaxed 8 structures, and this is the lowest. The others ended +0.29, +0.30, +0.30, +0.37, +0.38, +0.55 and +0.58 eV from it. One that only DFT keeps may have little or no barrier against leaving its phase. No larger cell was searched, and no other phase unless this film or a like one fell into it. Every atom was free, with no symmetry. The other functionals' values are single points on that structure and on its crystal's. By our own marks, a film keeps its phase if at most a twentieth of its middle layers' bonds break, as few are new, and as vectors they lie within 0.11 Å of the crystal's on average. A bond that moves by over 1.2 Å counts as broken.", "known_errors": ["r²SCAN+rVV10's adsorption energies of water, with no vibrations, against 10 heats measured on oxides' powders: 39% off on average (our mark is 25%), and 10 are too large in size; the changes between them are 59% off (mark 50%), and 26 of 33 go the right way. This missed our marks.", "r²SCAN+rVV10's adsorption energies of water and ammonia, with no vibrations, against 6 from thermal desorption off single faces of TiO2 and MgO: 24% off on average (our mark is 25%), and 5 are too large in size; the changes between them are 40% off (mark 50%), and 6 of 6 go the right way. This met our marks.", "r²SCAN+rVV10's surface energies with water, against 7 measured on powders: 62% off on average (our mark is 25%), and 0 are too large in size; the changes between them are 92% off (mark 50%), and 13 of 17 go the right way. This missed our marks.", "The crystals' ionisation energies in HSE06, one-shot or self-consistent, against 9 from photoemission on oxides and GaN: 7% off on average (our mark is 10%), and 3 are too large in size; the changes between them are 71% off (mark 50%), and 24 of 27 go the right way. This missed our marks.", "A search with twice the effort, from another seed, found a lower form, by over 0.02 J/m², in 3 of 34 films with an ending or moved ions that keep their phase. The largest gain was 0.09 J/m², or 8% of their mean surface energy.", "The records give the forms so found, but a film with no such start may have missed as much.", "With hydrogen on the faces, the levels depend on which of several nearly tied arrangements is lowest. In 33 of our first 94 watered films with several forms, those within 0.1 eV of each other differed by over 0.5 eV in the vacuum's step, and by up to 1.9 eV, or 30% of an ionisation energy.", "In PBEsol, Quantum ESPRESSO's energies for each area differ from VASP's by 1.1% on average, in 82 of our bare films.", "On average over the 319 of our bare ZrO2 films that had both, one-shot HSE06 differs from self-consistent HSE06 by 0.2% in the energy for each area, +0.05 eV (+0.6%) in the ionisation energy and +0.12 eV (+2.4%) in the gap."], "doubts": ["Some of these results are doubtful; see the notes after them."], "thickness_at_the_crystal's_density_nm": 1.47, "r²SCAN+rVV10_phase": "Of the 64 bonds that its middle has as cut, it has broken 0, and it has made 0 new. As vectors they lie 0.24 Å from the crystal's. The coordination there is 6.5. So it has left its phase, as it was cut. Of the compound's crystals that we calculated, each turned and strained to fit, the nearest to its middle is tetragonal (P4₂/nmc), with the atoms a root-mean-square 0.04 Å off, and the next is cubic P-43m (the rhombohedral R3m phase before any strain), at 0.18 Å.", "energies": {"about": "The film's energy over that of its crystal and the gases, for the area of its two faces, so it's their mean. The cell takes up 8 H2O, as free molecules at 0 K.", "excess_energy_J_per_m2": {"r²SCAN+rVV10": -0.402, "r²SCAN": -0.449, "PBEsol": -0.426, "LDA": -0.701, "one-shot HSE06": -0.297}, "the_compound's_usual_phase": "monoclinic (P2₁/c)", "the_film's_energy_over_that_phase's_crystal_and_the_gases_meV_per_cation": {"r²SCAN+rVV10": -24.7, "r²SCAN": -14.3, "PBEsol": -19.9, "LDA": -132.3, "one-shot HSE06": 42.9}, "its_own_crystal's_part_of_that_meV_per_cation": {"r²SCAN+rVV10": 88.4, "r²SCAN": 112.2, "PBEsol": 100.1, "LDA": 65.1, "one-shot HSE06": 126.6}, "coverage": "8.87 × (H2O taken up) per nm²", "energy_of_the_change_from_the_bare_film_eV": {"for": "each (H2O taken up)", "r²SCAN+rVV10": -1.263, "r²SCAN": -1.135, "PBEsol": -1.098, "LDA": -1.455, "one-shot HSE06": -0.974, "methods_agree_on_the_sign": "yes"}}, "r²SCAN+rVV10_stress": {"about": "The film's stress beyond its crystal's, as the mean of its two faces. It's positive where a face would shrink, and x is along the cell's first axis.", "excess_stress_N_per_m": {"xx": -0.18, "yy": -0.4, "xy": 0.17}}, "levels_eV": {"the_top's_vacuum_over_the_bottom's": {"r²SCAN+rVV10": -0.01, "r²SCAN": -0.01, "PBEsol": 0.0, "LDA": 0.0}, "about_the_edges": "Against the vacuum beside each face. The film's own edges are its last filled and first empty levels, wherever in the film they lie.", "the_film's_own_edges": {"r²SCAN+rVV10": {"top": {"ionisation_energy": 5.94, "electron_affinity": 1.2}, "bottom": {"ionisation_energy": 5.95, "electron_affinity": 1.21}, "gap": 4.74}, "one-shot HSE06": {"top": {"ionisation_energy": 6.68, "electron_affinity": 0.93}, "bottom": {"ionisation_energy": 6.68, "electron_affinity": 0.94}, "gap": 5.75}}}, "r²SCAN+rVV10_structure": {"about": "Coordinations are Hoppe's effective ones, with their weighted bond lengths. An anion's charge is Bader's, with its hydrogens'. A face's anions are those down to 1.2 Å under its outer layer of cations.", "space_group_within_0.05_A": "P2_1/m", "its_cut_leaves_two_like_faces": false, "the_crystal": {"coordination": 7.2, "bond_A": 2.178, "bader_charge_e": 2.7, "anions": ["8 O on 4 cations at 2.22 Å, -1.35 e"]}, "layers_of_cations_from_the_top": {"coordination": [6.1, 6.5, 6.5, 6.5, 6.1], "bond_A": [2.131, 2.15, 2.15, 2.149, 2.131], "bader_charge_e": [2.69, 2.69, 2.69, 2.69, 2.69]}, "spacings_between_them_A": [3.021, 2.997, 2.998, 3.023], "their_changes_from_the_crystal's_percent": [2.5, 1.7, 1.7, 2.6], "each_face's_anions_and_any_foreign_ones_inside": {"top": ["2 O on 3 cations at 2.08 Å, -1.29 e", "4 O on 4 cations at 2.25 Å, -1.33 e", "2 OH on 1 cation at 2.13 Å, -0.70 e", "2 OH on 3 cations at 2.36 Å, -0.72 e", "2 OH2 on 1 cation at 2.45 Å, -0.02 e"], "bottom": ["2 O on 3 cations at 2.08 Å, -1.29 e", "4 O on 4 cations at 2.25 Å, -1.33 e", "2 OH on 1 cation at 2.13 Å, -0.70 e", "2 OH on 3 cations at 2.36 Å, -0.72 e", "2 OH2 on 1 cation at 2.45 Å, -0.02 e"]}, "cell_A": [[7.218, 0.0, 0.0], [3.609, 6.251, 0.0], [0.0, 0.0, 31.8]], "fractional_positions": {"H": "0.4672 0.9662 0.7793; 0.9672 0.4663 0.7793; 0.4853 0.2753 0.7641; 0.9853 0.7752 0.7641; 0.7755 0.9847 0.7640; 0.2755 0.4847 0.7640; 0.6130 0.6126 0.7510; 0.1129 0.1126 0.7510; 0.7204 0.2203 0.2490; 0.2204 0.7203 0.2490; 0.3478 0.0576 0.2359; 0.0574 0.3479 0.2359; 0.8478 0.5575 0.2359; 0.5573 0.8479 0.2359; 0.3663 0.3661 0.2207; 0.8663 0.8661 0.2207", "O": "0.4304 0.4302 0.7609; 0.9304 0.9302 0.7609; 0.5214 0.0209 0.7581; 0.0214 0.5209 0.7580; 0.1262 0.1259 0.7212; 0.6262 0.6258 0.7212; 0.6611 0.1607 0.6989; 0.1611 0.6607 0.6989; 0.7918 0.7915 0.6703; 0.2918 0.2915 0.6703; 0.3412 0.8410 0.6612; 0.8412 0.3410 0.6612; 0.9711 0.9708 0.6225; 0.4711 0.4708 0.6225; 0.0075 0.5073 0.6116; 0.5075 0.0073 0.6116; 0.1417 0.1416 0.5759; 0.6417 0.6415 0.5759; 0.1795 0.6792 0.5659; 0.6796 0.1792 0.5659; 0.3130 0.3128 0.5283; 0.8130 0.8128 0.5283; 0.3493 0.8492 0.5185; 0.8494 0.3492 0.5185; 0.4837 0.4836 0.4816; 0.9837 0.9836 0.4816; 0.5202 0.0199 0.4718; 0.0202 0.5199 0.4718; 0.6537 0.6534 0.4342; 0.1537 0.1534 0.4342; 0.6913 0.1913 0.4241; 0.1913 0.6913 0.4241; 0.8255 0.8256 0.3885; 0.3255 0.3256 0.3885; 0.3622 0.8619 0.3775; 0.8622 0.3619 0.3775; 0.4919 0.4916 0.3389; 0.9919 0.9916 0.3389; 0.5412 0.0414 0.3297; 0.0412 0.5414 0.3297; 0.1718 0.1721 0.3012; 0.6718 0.6721 0.3011; 0.2070 0.7069 0.2788; 0.7070 0.2069 0.2788; 0.3117 0.3117 0.2420; 0.8117 0.8117 0.2419; 0.4024 0.9027 0.2390; 0.9025 0.4026 0.2390", "Zr": "0.4874 0.9871 0.6925; 0.9874 0.4871 0.6925; 0.9774 0.9769 0.6861; 0.4774 0.4769 0.6861; 0.3280 0.8278 0.5959; 0.8280 0.3278 0.5959; 0.3218 0.3216 0.5927; 0.8218 0.8216 0.5927; 0.1688 0.6688 0.5014; 0.6688 0.1688 0.5014; 0.6642 0.6641 0.4987; 0.1642 0.1641 0.4987; 0.0111 0.5113 0.4074; 0.5111 0.0113 0.4074; 0.5050 0.5050 0.4042; 0.0050 0.0050 0.4041; 0.3556 0.8560 0.3140; 0.8556 0.3560 0.3140; 0.3455 0.3458 0.3075; 0.8455 0.8458 0.3075"}}, "notes_on_the_results": {"doubts": ["This film has left the phase that it was cut from, so its values are those of the lowest form that was found, and its energy for each area isn't that phase's surface energy. ", "The bare film keeps this phase only while its symmetry is held, and the ending's energy counts from that held film."]}, "run_times": ["a crystal's r²SCAN+rVV10 relaxation in VASP, with steps from PET-MAD, 2 runs (12 atoms): 330 to 446 s each on 8 vCPUs (Intel Xeon).", "a search of the faces with the learned potential PET-MAD, 5 runs (60 to 84 atoms): 447 to 2,287 s each on 16 vCPUs (AMD EPYC, Intel Xeon).", "a film's r²SCAN+rVV10 relaxation in VASP, with steps from PET-MAD, 14 runs (60 to 84 atoms): 606 to 2,398 s each on 16 vCPUs (AMD EPYC, Intel Xeon).", "relaxations with the learned potential PET-MAD, 4 runs (60 to 84 atoms): 76 to 141 s each on 8 vCPUs (AMD EPYC, Intel Xeon).", "a film's single points in VASP, in r²SCAN+rVV10, r²SCAN, PBEsol and the LDA, with Bader's charges by critic2, 2 runs (60 to 84 atoms): 1,193 to 1,587 s each on 16 vCPUs (AMD EPYC).", "a film's one-shot HSE06 single point in VASP, after one in r²SCAN+rVV10 (84 atoms): 1,152 s on 32 vCPUs (Intel Xeon).", "a crystal's single points in VASP, in r²SCAN+rVV10, r²SCAN, PBEsol and the LDA, with Bader's charges by critic2 (12 atoms): 207 s on 8 vCPUs (AMD EPYC).", "a crystal's one-shot HSE06 single point in VASP, after one in r²SCAN+rVV10, 3 runs (12 atoms): 183 to 274 s each on 8 vCPUs (AMD EPYC).", "a crystal's single points in VASP, in r²SCAN+rVV10, r²SCAN, PBEsol and the LDA, with Bader's charges by critic2, 2 runs (12 atoms): 179 to 196 s each on 16 vCPUs (AMD EPYC).", "a crystal's r²SCAN+rVV10 relaxation in VASP, with steps from PET-MAD, 10 runs (12 to 24 atoms): 274 to 1,537 s each on 16 vCPUs (AMD EPYC, Intel Xeon).", "a film's one-shot HSE06 single point in VASP, after one in r²SCAN+rVV10 (60 atoms): 1,900 s on 16 vCPUs (Intel Xeon).", "a molecule's r²SCAN+rVV10 relaxation in VASP, and its single points in the other functionals (3 atoms): 457 s on 16 vCPUs (AMD EPYC)."]}